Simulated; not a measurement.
{"formula": "CdS2O3·2H2O", "space_group": "P2_1/c", "property": "refractive index and optical absorption", "method": {"name": "r²SCAN+rVV10 by independent particles, moved to HSE06's gap, without excitons, local fields, phonons or spin–orbit coupling", "program": "dft", "known_error": "In our tests on 54 crystals with direct gaps over 1.2 eV, it missed the refractive index measured below the gap by 3% on average, while Abbe numbers were about a quarter too high, and absorption near the edge was often only half the measured."}, "notes": ["Local fields would lower the index and the absorption most for light polarised perpendicular to its layers. In our tests on four layered semiconductors, that index less the one within the layers was 0.2 to 0.6 too high, so a large birefringence may be half the real one, and a small one many times too small or of the wrong sign.", "The remaining notes are on the crystal's structure and ground state.", "The gap in r²SCAN+rVV10 is typically 20 to 30% too narrow, by our tests."], "structure": {"cell": {"a": 5.598, "b": 7.082, "c": 14.014, "beta": 101.51}, "sites": [["Cd", "4e", 0.1286, 0.172, 0.181], ["H", "4e", 0.2472, 0.1649, 0.9818], ["H", "4e", 0.2221, 0.627, 0.4943], ["H", "4e", 0.326, 0.139, 0.5335], ["H", "4e", 0.3826, 0.6398, 0.4164], ["S", "4e", -0.008, 0.5298, 0.1669], ["S", "4e", 0.3039, 0.6818, 0.1601], ["O", "4e", 0.2146, 0.6312, 0.6214], ["O", "4e", 0.2274, 0.5894, 0.4274], ["O", "4e", 0.2979, 0.2274, 0.0444], ["O", "4e", 0.4256, 0.5844, 0.092], ["O", "4e", 0.4516, 0.6998, 0.2589]], "relaxed_in": "r²SCAN+rVV10", "starting_structure": "a measured one from the Crystallography Open Database"}, "values": {"refractive_index_at_long_wavelengths": 1.77, "electronic_permittivity": 3.15, "refractive_index_at_589_nm": 1.8, "refractive_index_at_589_nm_by_polarisation": {"at 34° from c": 1.74, "along b": 1.83, "at 22° from a": 1.84}, "birefringence_at_long_wavelengths": 0.088, "birefringence_at_589_nm": 0.098, "abbe_number": 37, "onset_of_direct_absorption_at_1_per_μm_eV": 4.99, "onset_above_band_gap_eV": 0.17, "onset_of_direct_absorption_at_10_per_μm_eV": 5.55, "direct_absorption_at_589_nm_per_μm": 0, "efficiency_of_an_ideal_solar_cell_0.5_μm_thick_by_direct_absorption_percent": 0.0}, "ground_state": {"method": "r²SCAN+rVV10", "program": "dft", "energy_above_hull_meV_per_atom": 39, "magnetic_order": "none"}, "notes_on_the_results": {"notes": ["Every transition is moved up by 0.93 eV, which makes the least direct gap 4.89 eV, as in HSE06. The band gap in HSE06 is 4.82 eV, and without phonons nothing is absorbed between the two.", "The transition across r²SCAN+rVV10's least direct gap, at Γ, is weak: its Kane energy 2|p|²/m is 0.70 eV, as a mean over polarisations. The first transition at that point whose mean Kane energy is 1 eV or more lies 1.31 eV higher.", "Some polarisation reaches 1 per μm at 4.92 eV, and at 5.43 eV all of them do, a spread of 0.51 eV. The first polarisation lies along b and the last at 10° from a, 90° apart.", "Up to 12 eV, the mean ε₂, smoothed by 0.1 eV, has 5 peaks, of which the lowest in energy and the most prominent are 1.4 at 5.8 eV, 2.2 at 6.5 eV, 3.8 at 7.4 eV and 3.8 at 8.7 eV.", "The onsets share the error of HSE06's gap. In our tests on crystals other than halides to which it gave 4 to 6 eV, HSE06 missed 14 measured band gaps by 0.4 eV on average, nearly always too narrow, and 28 edges of absorption by as much, either way."]}, "run_times": {"this_property": ["HSE06 single point with band energies (48 atoms, 18 k-points, bands at 7 k-points): 1.8 min on 16 vCPUs (Intel Xeon).", "r²SCAN+rVV10 single point with independent-particle optics (48 atoms, 36 k-points, 18-point k-mesh for the optics, 258 bands, k·p interpolation between the k-points): 50 s on 16 vCPUs (AMD EPYC).", "r²SCAN+rVV10 single point with independent-particle optics (48 atoms, 36 k-points, 1 k-point for the optics, 76 empty bands): 26 s on 16 vCPUs (AMD EPYC).", "Together these used 50 vCPU-minutes."]}}